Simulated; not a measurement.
{"formula": "Pd2SnSb", "space_group": "Pbcm", "property": "electric field gradients and quadrupole couplings", "method": {"name": "r²SCAN", "program": "our DFT code", "known_error": "In our tests on 74 crystals, 83 quadrupole couplings of various elements lay typically 10% from the measured ones, and within 25% four times in five, though small ones can be far off."}, "notes": ["The gradients are for atoms at rest. Vzz is the tensor's principal value of largest size. A coupling is the size of eQVzz/h, for the isotope's tabulated quadrupole moment Q (Stone, IAEA, INDC(NDS)-0833, 2021). A site's number counts its element's sites in the structure's order.", "Spin–orbit coupling is left out, which can move the gradients at and beside Sn and Sb. In our tests it moved some heavy elements' by next to nothing, and Bi's in Bi₂Se₃ by over half."], "caution": "Some of these results are doubtful; see the notes after them.", "values": {"sites": {"Pd1": {"Vzz_1e21_V_per_m2": -5.76, "asymmetry": 0.07, "isotope": "105Pd", "quadrupole_coupling_size_MHz": 92.0, "highest_NQR_line_MHz": 27.6}, "Pd2": {"Vzz_1e21_V_per_m2": -6.61, "asymmetry": 0.07, "isotope": "105Pd", "quadrupole_coupling_size_MHz": 105, "highest_NQR_line_MHz": 31.6}, "Sn": {"Vzz_1e21_V_per_m2": 4.51, "asymmetry": 0.35}, "Sb": {"Vzz_1e21_V_per_m2": 3.5, "asymmetry": 0.46, "Vzz_axis": "along c", "isotope": "121Sb", "quadrupole_coupling_size_MHz": 45.9, "highest_NQR_line_MHz": 13.3}}}, "structure": {"cell": {"a": 8.146, "b": 7.041, "c": 5.669}, "sites": [["Pd", "4c", 0.1233, 0.25, 0], ["Pd", "4c", 0.6264, 0.25, 0], ["Sn", "4d", 0.377, 0.0863, 0.25], ["Sb", "4d", 0.1277, 0.5802, 0.25]], "relaxed_in": "r²SCAN", "starting_structure": "a calculated one from the Alexandria database"}, "ground_state": {"method": "r²SCAN", "program": "our DFT code", "energy_above_hull_meV_per_atom": 0, "magnetic_order": "none"}, "notes_on_the_results": {"notes": ["By Löwdin's projections, Sb's p orbital along the axis of Vzz holds 1.09 electrons, and the two across it 1.10 each on average. These counts move charge from anions to cations, so they compare only between sites with like neighbours, and to about 0.03 electron. In our tests an imbalance of under 0.2 electron followed the gradient poorly.", "The gradient at Pd1 and Pd2 is what is left of large parts that cancel. In our repeats of gradients over 0.3 × 10²¹ V/m² that passed our other checks, our DFT code's and VASP's sizes differed by over a quarter at 3 of 36 sites of Pd and 12 of 55 of Pt.", "At Pd1, Pd2 and Sn, a coarser mesh of k-points may change the gradient by up to a quarter, or by 0.04 × 10²¹ V/m² where it is small."]}, "run_times": {"this_property": ["Our DFT code, r²SCAN single point with electric field gradients, 2 runs (16 atoms): 16 s (280 k-points) and 31 s (588 k-points) on 16 vCPUs (Intel Xeon).", "Our DFT code, r²SCAN single point (16 atoms, 280 k-points): 32 s on 16 vCPUs (Intel Xeon).", "Together these used 21 vCPU-minutes."]}}